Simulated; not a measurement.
{"formula": "Hf3SiO8", "space_group": "I-42m", "property": "Pockels effect", "method": {"name": "r²SCAN perturbation theory for χ⁽²⁾, the Raman tensors, the Born charges and the vibrations at Γ, in a clamped cell at 0 K and at low optical frequency", "program": "Our DFT code, with our own scripts for combining those by Veithen, Gonze and Ghosez's formula", "known_error": "In our tests on ten bulk crystals with gaps over 1.5 eV in r²SCAN, a main entry was typically 16% from the measured one and 0.6 to 1.3 times it, but three or four times off against films of AlN and GaN, and other entries were rougher."}, "notes": ["r is in Voigt's notation, with x, y and z along a, b and c. Symmetry gives the entries that aren't listed, and all change sign in the inverted crystal.", "Each largest value is over all polarisations of the light and directions of the field. The field's sense, which isn't given, is the one that makes r positive, and its parts' signs follow that.", "A field E changes the refractive index n by −n³rE/2.", "The values leave out spin–orbit coupling.", "The remaining notes are on the crystal's structure and ground state.", "The gap in r²SCAN is typically 20 to 30% too narrow, by our tests."], "caution": "The crystal's structure or ground state is in some doubt; see the notes after the results.", "structure": {"cell": {"a": 4.934, "c": 10.405}, "sites": [["Hf", "2a", 0, 0, 0], ["Hf", "4d", 0, 0.5, 0.25], ["Si", "2b", 0, 0, 0.5], ["O", "8i", 0.19, 0.19, 0.1614], ["O", "8i", 0.2026, 0.2026, 0.4162]], "relaxed_in": "r²SCAN", "starting_structure": "an ordered model of a disordered alloy, made by putting other elements into a structure from the Materials Project or the Crystallography Open Database and relaxing it with the learned potential PET-OMat"}, "values": {"largest_r_pm_per_V": 1.94, "largest_n3r_pm_per_V": 17.5, "largest_n3r_over_the_permittivity_along_the_field_pm_per_V": 0.89, "of_the_largest_r": {"light_polarised": "at θ = 49° from z and φ = 45° from x", "field": "at θ = 68° from z and φ = 45° from x", "electrons_part_pm_per_V": 0.62, "ions_part_pm_per_V": 1.32, "clamped_permittivity_along_the_field": 21.2, "vibrations_that_give_most": [{"frequency_cm-1": 605, "part_pm_per_V": 0.77, "kinetic_energy": "87% on O and 10% on Si"}, {"frequency_cm-1": 109, "part_pm_per_V": 0.29, "kinetic_energy": "75% on Hf and 22% on O"}]}, "of_the_largest_n3r_over_the_permittivity": {"light_polarised": "at θ = 58° from z and φ = 45° from x", "field": "at θ = 39° from z and φ = 45° from x", "refractive_index": 2.089, "r_pm_per_V": 1.74, "electrons_part_pm_per_V": 0.6, "ions_part_pm_per_V": 1.14, "clamped_permittivity_along_the_field": 17.8, "vibrations_that_give_most": [{"frequency_cm-1": 605, "part_pm_per_V": 0.47, "kinetic_energy": "87% on O and 10% on Si"}, {"frequency_cm-1": 563, "part_pm_per_V": 0.42, "kinetic_energy": "79% on O and 19% on Si"}]}, "r_pm_per_V": {"r41": -1.82, "r63": -1.28}, "electrons_parts_pm_per_V": {"r41": -0.55, "r63": -0.52}, "ions_parts_pm_per_V": {"r41": -1.27, "r63": -0.76}, "refractive_indices_for_light_polarised": {"across c": 2.107, "along c": 2.045}}, "ground_state": {"method": "r²SCAN", "program": "our DFT code", "energy_above_hull_meV_per_atom": 58, "magnetic_order": "none"}, "repeats": [{"of": "the Pockels tensor", "report": ["Pockels effect: ABINIT reaches it only in the LDA, so both programs were run in that, on the same structure. ABINIT has norm-conserving potentials. Their differences in the permittivity, the Born charges and the force constants were added to those in r²SCAN, and those in χ⁽²⁾ and the Raman tensors in proportion to these tensors' size.", "The largest r is then 2.08 pm/V, n³r is 18.0 pm/V, and n³r over the permittivity 0.90 pm/V.", "The repeat adds ABINIT's difference from our DFT code, which is known only in the LDA. So it tests neither our DFT code's nonlinear response in any other functional, nor our own scripts, which work out the figures for both codes."], "run_times": {"this_calculation": ["Our DFT code, LDA DFPT Raman tensors and χ⁽²⁾ with their ground state (12 atoms, 4×4×4 k-mesh, 4×4×4 k-mesh for the density and further k-points of its own for the field's response): 23 s on 16 vCPUs (AMD EPYC).", "Our DFT code, LDA DFPT Γ-point phonons, permittivity and Born charges with their ground state (12 atoms, 75 k-points, 75-point k-mesh for the density and further k-points of its own for the field's response): 39 s on 4 vCPUs (AMD EPYC)."]}}], "notes_on_the_results": {"notes": ["The electrons' response keeps r²SCAN's own gap, which is about 5.1 eV on its k-mesh, though a mesh can miss the band edges. The cell is clamped, as above its acoustic resonances, so the part that a piezoelectric strain adds is left out.", "The product n³r is largest for about the same light and field as r.", "The remaining notes are on the crystal's structure and ground state.", "In a separate calculation of its elastic constants at 0 K, a strain lowered the structure's energy, so it came out mechanically unstable. These values are for it undistorted."]}, "run_times": {"this_property": ["Our DFT code, r²SCAN DFPT Raman tensors and χ⁽²⁾ with their ground state (12 atoms, 4×4×4 k-mesh, 4×4×4 k-mesh for the density and further k-points of its own for the field's response): 26 s on 16 vCPUs (AMD EPYC).", "Our DFT code, r²SCAN DFPT Γ-point phonons, permittivity and Born charges with their ground state (12 atoms, 75 k-points, 75-point k-mesh for the density and further k-points of its own for the field's response): 17 s on 16 vCPUs (AMD EPYC).", "Together these used 11 vCPU-minutes."]}}